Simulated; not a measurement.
{"formula": "K2Li(NH2)3", "space_group": "P4_2/m", "property": "lattice thermal conductivity", "of": {"temperature_K": 600}, "method": {"name": "the phonons' Boltzmann equation with three-phonon, four-phonon and isotope scattering, and wave-like tunnelling between branches, on forces from r²SCAN", "program": "The DFT code, phono3py 4.13 and FourPhonon 1.3, with our own scripts for the force constants", "known_error": "In our tests near 300 K, some in PBEsol, crystals that were too anharmonic for this method or had imaginary modes came out at 0.3 to 4 times the measured value."}, "notes": ["An element's sites are numbered in the order in which the structure lists them.", "Wavevectors q are in the reciprocal axes of the conventional cell.", "The remaining notes are on the crystal's structure and ground state.", "The gap in r²SCAN is typically 20 to 30% too narrow, by our tests."], "caution": "Some of these results are doubtful; see the notes after them.", "values": {"conductivity_W_per_m_K": null}, "structure": {"cell": {"a": 6.843, "c": 11.667}, "sites": [["K", "2a", 0, 0, 0], ["K", "2f", 0.5, 0.5, 0.25], ["K", "4i", 0, 0.5, 0.1531], ["Li", "4j", 0.3613, 0.3503, 0], ["N", "4j", 0.2979, 0.6457, 0], ["N", "8k", 0.1968, 0.7157, 0.3511], ["H", "8k", 0.0648, 0.6563, 0.3731], ["H", "8k", 0.1585, 0.8181, 0.2913], ["H", "8k", 0.2635, 0.3231, 0.4319]], "relaxed_in": "r²SCAN", "starting_structure": "a measured one from the Crystallography Open Database"}, "ground_state": {"method": "r²SCAN", "program": "dft", "energy_above_hull_meV_per_atom": 2, "magnetic_order": "none"}, "notes_on_the_results": {"notes": ["The conductivity isn't settled, since in displacements as large as thermal motion's at 600 K the cubic forces are 34.2% of the harmonic ones, and we trust force constants of the lattice at rest only up to 30%. The fitted force constants give no imaginary phonon.", "Its phonons' widths are on average 98.4% of their frequencies, counting none as over 100%, where we trust this perturbation theory only up to 8%. Without four-phonon scattering, whose calculated rates are unsure once they are so high, the mean width would be 19.2%. The solution itself came to 1.89 W/(m K), as a mean over directions. That and the figures below may be far off, and count as no values. In our tests, crystals that were too anharmonic mostly came out at 0.4 to 0.9 times their measured conductivities, but CuI at 4 times. The force constants were fitted to the forces in 36 randomly displaced supercells, with Born charges found by perturbation theory with r²SCAN.", "By direction, the solution came to 1.67 W/(m K) in the plane of a and b, and 2.32 along c.", "The heat capacity is 2.72 MJ/(m³ K). In displacements as large as classical thermal motion's, the cubic forces are 34% of the harmonic ones. The strongest bonds set that figure, which says little of a loosely held atom. Over all the modes, most of which carry little heat, the phonons' widths are on average 98.4% of their frequencies, and would be 19.2% without four-phonon scattering. Four-phonon collisions make 99% of the scattering of those that carry the heat.", "Half of the heat is carried by phonons below 36 cm⁻¹, and nine tenths below 97, in a spectrum that reaches 3454 and whose widest gap runs from 1572 to 3370. Half is carried by free paths of over 0.04 nm, in modes that hold 0.30% of the heat capacity. Half is carried by phonons that are faster than 2.4 km/s, and half by those that live longer than 0.01 ps. These medians follow whichever modes still carry the heat, so more scattering can raise them.", "By frequency, 58% of the heat is carried below 40 cm⁻¹, and from there, in steps of 20 cm⁻¹, the shares are 27, 3, 2, 2, 2, 1 and 0%, with 5% above 180. By branch, counted from the lowest at each wavevector, the first 6 carry 24, 41, 16, 4, 1 and 0%, and the other 138 together 14%.", "These are the 8 modes with the largest shares of the heat on this mesh of 75 wavevectors, each with its number of equivalent wavevectors, its frequency, speed and lifetime, and their joint share: branch 2 at q = (1/5, 0, 0), ×4, 28 cm⁻¹, 2.7 km/s, 0.05 ps, 17.3%; branch 3 at q = (1/5, 0, 0), ×4, 44 cm⁻¹, 4.2 km/s, 0.01 ps, 8.8%; branch 2 at q = (1/5, 0, 1/3), ×8, 37 cm⁻¹, 2.5 km/s, 0.02 ps, 8.8%; branch 2 at q = (0, 0, 1/3), ×2, 25 cm⁻¹, 2.4 km/s, 0.05 ps, 7.3%; branch 1 at q = (0, 0, 1/3), ×2, 25 cm⁻¹, 2.4 km/s, 0.05 ps, 7.3%; branch 1 at q = (1/5, 1/5, 0), ×4, 34 cm⁻¹, 2.6 km/s, 0.02 ps, 6.1%; branch 1 at q = (1/5, 0, 1/3), ×8, 32 cm⁻¹, 2.1 km/s, 0.01 ps, 4.4%; branch 3 at q = (0, 0, 1/3), ×2, 40 cm⁻¹, 4.1 km/s, 0.01 ps, 3.5%. The modes nearest Γ also stand for the longer waves that the mesh misses, so their shares, and those of the lowest frequencies, depend on the mesh. The four-phonon rates are sampled at random, so the lifetime and share of a mode that is scattered mostly that way can be far off.", "It would be 13% higher without four-phonon scattering, the same with one isotope of each element, and the same by relaxation times. Tunnelling between modes gives 100% of it, or 1.9 W/(m K), which is left out of the shares of the heat above. In grains of 100 nm, whose walls scatter every phonon, it is 1.89 W/(m K), or 100% as much. That includes 1.9 W/(m K) of tunnelling, which was calculated again with the walls' scattering added to the modes' widths. Of the heat in those grains, tunnelling aside, half is carried below 36 cm⁻¹ and nine tenths below 97, and the lowest three branches carry 80%. With tunnelling, the conductivity within such a grain is 1.67 W/(m K) along a, 1.67 along b and 2.32 along c. Tunnelling isn't calculated again for the mean values without four-phonon scattering and with one isotope of each element, but is held at 1.9 W/(m K).", "By the fitted force constants, the lowest optical mode at Γ is 60 cm⁻¹, moving the atoms mostly perpendicular to c, with 79% of its kinetic energy on K (54% on K1 and 21% on K3) and 13% on N; and the lowest mode of the waves that double the cell, at Z, is 33 cm⁻¹, moving the atoms mostly perpendicular to c, with 61% of its kinetic energy on K (29% on K3 and 20% on K2) and 30% on N (21% on N2). Under 40 cm⁻¹ the fit can be off by tens of cm⁻¹, and can hide a weak instability. A mode can be low because its atoms are heavy, so these shares needn't show which atom is held most loosely.", "At 600 K its phonons are strongly damped. Heat then also shifts their frequencies, which is left out, and can change the value by a third or more. The widths and the four-phonon share may be too high, and the conductivity too low, since the crystal has stiff bonds, with phonons up to 3454 cm⁻¹, and where such bonds swing, as in a molecular ion, this method can overstate four-phonon scattering. Hydrogen's zero-point motion is large, and its effect on the force constants is left out. In our test, r²SCAN gave LiH 1.5 times its measured conductivity, and NaH 3 times a pressed pellet's.", "A separate calculation of its harmonic spectrum, by frozen waves, found no imaginary mode at its own wavevectors."]}, "run_times": {"this_property": ["Drawing of randomly displaced supercells: 5 s on 4 vCPUs (AMD EPYC).", "r²SCAN single point, 40 runs: from 7 s (144 atoms, 2 k-points) to 36 s (240 atoms, 6 k-points) on 16 vCPUs (AMD EPYC), summing to 9.0 min.", "r²SCAN DFPT permittivity and Born charges with their ground state (48 atoms, 36 k-points, further k-points of its own for the field's response): 23 s on 16 vCPUs (AMD EPYC).", "phono3py and FourPhonon, phonon Boltzmann transport with three-phonon scattering and randomly sampled four-phonon processes, after a fit of force constants to given forces (48 atoms, 75 three-phonon q-points): 8.2 min on 16 vCPUs (AMD EPYC).", "Together these used 4.7 vCPU-hours."]}}